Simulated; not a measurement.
{"formula": "KCl", "space_group": "Fm-3m", "property": "the optical frequencies, with the atoms that move in each", "method": {"name": "lattice dynamics at Γ, starting from the crystal as relaxed in r²SCAN+D3", "program": "our DFT code", "run_in": "r²SCAN+D3", "as_run": ["Our DFT code calculated the vibrations at Γ by perturbation theory in r²SCAN+D3, for the relaxed crystal."], "in_general": "The harmonic frequencies at the zone centre of the primitive cell are calculated in the ground state's own method and magnetic order, for a metal or an insulator. They leave out the longitudinal shift, anharmonicity and the rest of the zone, so they can't show that a crystal is stable. Against 15 or more crystals' measurements, r²SCAN's and HSE06's highest frequency was typically 2 or 3% off, more if soft. Our DFT code gives the force constants, or VASP the forces on displaced atoms, from which our own scripts take them. The scripts impose the crystal's symmetry and the acoustic sum rule, and find the modes."}, "notes": ["Our DFT code calculated the vibrations at Γ by perturbation theory in r²SCAN+D3, for the relaxed crystal."], "values": {"lowest_optical_vibration_at_Γ_in_cm⁻¹": 154, "highest_vibration_at_Γ_without_the_longitudinal_shift_in_cm⁻¹": 154}, "structure": {"cell": {"a": 6.238}, "sites": [["K", "4a", 0, 0, 0], ["Cl", "4b", 0.5, 0.5, 0.5]], "relaxed_in": "r²SCAN+D3", "starting_structure": "a measured one from the Crystallography Open Database"}, "notes_on_the_results": {"notes": ["Optical vibrations at Γ in cm⁻¹: 154 (×3). Its kinetic energy is 52% Cl and 48% K. In a polar crystal these are the transverse frequencies.", "Each element's frequency in cm⁻¹, if one of its atoms moved in every primitive cell, all in step, with the other atoms held, as a root mean square over sites and directions: K 106 and Cl 111. The root mean square of all the frequencies at Γ, with the three acoustic ones as zero, is 109 cm⁻¹."]}, "run_times": {"this_calculation": ["Our DFT code, r²SCAN+D3 DFPT Γ-point phonons with their ground state (2 atoms, 5×5×5 k-mesh): 6 s on 4 vCPUs (Intel Xeon)."]}}